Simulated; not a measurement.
{"formula": "SrF2", "space_group": "P6_3/mmc", "property": "electric field gradients and quadrupole couplings", "method": {"name": "r²SCAN", "program": "dft", "known_error": "In our tests on 74 crystals, 83 quadrupole couplings of various elements lay typically 10% from the measured ones, and within 25% four times in five, though small ones can be far off."}, "notes": ["The gradients are for atoms at rest. Vzz is the tensor's principal value of largest size. A coupling is the size of eQVzz/h, for the isotope's tabulated quadrupole moment Q (Stone, IAEA, INDC(NDS)-0833, 2021). A site's number counts its element's sites in the structure's order.", "The remaining notes are on the crystal's structure and ground state.", "A real form can lie above another if it is made at high pressure or temperature. DFT can also misrank two forms, as r²SCAN puts rutile above anatase, and hcp Co above bcc.", "The gap of a halide in r²SCAN is typically 25 to 35% too narrow, by our tests."], "structure": {"cell": {"a": 4.125, "c": 5.694}, "sites": [["Sr", "2c", "1/3", "2/3", 0.25], ["F", "2a", 0, 0, 0], ["F", "2d", "1/3", "2/3", 0.75]], "relaxed_in": "r²SCAN", "starting_structure": "a calculated one from the Materials Project"}, "values": {"sites": {"Sr": {"Vzz_1e21_V_per_m2": 12.0, "asymmetry": 0.0, "Vzz_axis": "along c", "isotope": "87Sr", "quadrupole_coupling_size_MHz": 88.3, "highest_NQR_line_MHz": 14.7}, "F1": {"Vzz_1e21_V_per_m2": -2.79, "asymmetry": 0.0}, "F2": {"Vzz_1e21_V_per_m2": 2.71, "asymmetry": 0.0}}}, "ground_state": {"method": "r²SCAN", "program": "dft", "energy_above_hull_meV_per_atom": 139, "magnetic_order": "none"}, "notes_on_the_results": {"notes": ["The remaining notes are on the crystal's structure and ground state.", "The crystal lies 139 meV per atom above another structure of this formula, a measured one (COD 9009043) in space group Fm-3m."]}, "run_times": {"this_property": ["r²SCAN single point with electric field gradients (6 atoms, 567 k-points): 4 s on 4 vCPUs (AMD EPYC)."]}}